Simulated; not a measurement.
{"formula": "Sc4Ni2Ga5", "space_group": "P2/m", "property": "Bader charges", "method": {"name": "r²SCAN, with Bader's analysis of the density", "program": "our DFT code", "known_error": "In our tests on over 100 crystals, our DFT code's and VASP's mean charges of an element differed by 0.01 e in the median, and by about 0.3 e at most, in perchlorates, where our DFT code's match a calculation with all the electrons."}, "notes": ["Sites are numbered by element in the order of the structure's list, and are given only where an element's atoms differ by 0.05 e or more.", "A Bader charge is not an oxidation state: in a salt it's usually smaller, and in an alloy it also counts how the atoms share the space.", "Our own script averages the atoms' charges, and gives any maximum of the density on a bond between two like atoms of a non-metal or metalloid to those atoms.", "Electrons between the atoms, as in an electride, count as an atom's unless the density has a maximum there."], "structure": {"cell": {"a": 6.742, "b": 3.218, "c": 8.7, "beta": 94.13}, "sites": [["Sc", "2m", 0.2591, 0, 0.5549], ["Sc", "2m", 0.3314, 0, 0.1332], ["Ni", "2n", 0.434, 0.5, 0.3622], ["Ga", "1b", 0, 0.5, 0], ["Ga", "2n", 0.0584, 0.5, 0.3079], ["Ga", "2n", 0.3151, 0.5, 0.8396]], "relaxed_in": "r²SCAN", "starting_structure": "a calculated one from the Alexandria database"}, "values": {"mean_charges_e": {"Sc": 1.49, "Ni": -1.17, "Ga": -0.73}, "charges_of_unlike_sites_e": {"Ga1": -0.63, "Ga2": -0.75, "Ga3": -0.75}, "mean_basin_volumes_Å3": {"Sc": 11.3, "Ni": 17.4, "Ga": 21.6}}, "ground_state": {"method": "r²SCAN", "program": "our DFT code", "energy_above_hull_meV_per_atom": 109, "magnetic_order": "none"}, "run_times": {"this_property": ["Our DFT code, r²SCAN single point with Bader charges (11 atoms, 480 k-points): 29 s on 16 vCPUs (Intel Xeon)."]}}